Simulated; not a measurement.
{"fragment": "Ru(cod)(CO)3", "formula": "RuC11H12O3", "covered_by": "O*, 12 in the cell, or 7.5 a nm²", "abbreviations": {"cod": "1,5-cyclooctadiene, C8H12"}, "face": "Ru(0001)", "about": "Part of a network of reactions for the thermal atomic layer deposition of Ru on itself. The slab was cut from the crystal at rev-vdW-DF2's lattice (a = 2.711, c = 4.276 Å), and is 6.4 Å thick, with its lowest 50% of atoms held. In rev-vdW-DF2's tests of this slab with Cl, CO and an adatom, a finer k-mesh than the energies' moved an energy of adsorption by up to 0.01 eV (0.5%), a wider cell (where the site was the same) by 0.01 eV (0.6%), and more held layers by 0.07 eV (3.3%), where the percentages are of those energies' mean size.", "method": "Plane-wave PAW DFT in our DFT code. rev-vdW-DF2 made the structures and vibrations, from starts that learned potentials proposed, and r²SCAN+rVV10, optB88-vdW and RPBE are single points on those structures. optB88-vdW is close kin to rev-vdW-DF2, so their agreement shows little. RPBE has no dispersion, so it binds large fragments too weakly, to the slab and to each other. A star marks what is adsorbed. Energies are electronic, with no zero-point energy unless they say so. PET-MAD ran with D3 dispersion. The slab is Ru100, with its lowest 50 atoms held, in a cell of 1.59 nm² by 27.5 Å, with a dipole correction. Its k-mesh is 2×2 shifted for structures and 3×3 shifted for energies, which are extrapolated from a Gaussian smearing of 0.2 eV. Each energy had a search for lower electronic states. rev-vdW-DF2's also tested for a magnet, and the other methods have spin only where it found one. In a bond or a structure the slab's atoms are marked (s) and the layer's (l), and z is from the slab's highest atom under the layer alone. Atoms count as bonded within 1.22 times the sum of their covalent radii plus 0.1 Å, and hollows of different stacking aren't told apart. Wavenumbers are with the slab held still, so by the reduced mass the stretch of a bond to one of its atoms is too low, by up to about half where that atom is much the lighter. The layer is held still too, so the stretch of a heavy atom's bond to one of its light atoms can be several times too low. The layer's copies are spectators, and whatever the equation names is added to them. Every structure has that same count, which stay whole on the slab but are arranged anew, and its energy is taken against the layer alone, as its own search arranged it, which needn't be the lowest way. What is added can squeeze the spectators into the rest of a small cell, which can cost more than on a wide face at this coverage. Only a metal atom that is added, bare or in a complex, may bond to spectators, and not if one of its ligands is their like. Any other bond to one counts as another species, and so as another step. Whether such a layer would form, or last at a process's temperature, isn't tested here.", "the_layer_alone_in_rev-vdW-DF2": {"copies_by_their_bonds": {"O to 3 Ru": 12}}, "known_errors": ["Against 9 binding energies of H, O and small molecules on Ru, Rh and Ir, derived from measurements, the mean absolute error was 0.33 eV (29% of the mean size) in rev-vdW-DF2, 0.49 (43%) in r²SCAN+rVV10, 0.33 (29%) in optB88-vdW and 0.29 (25%) in RPBE. In rev-vdW-DF2, all of them were too strong. RPBE's error is mostly that of NH₃ and two alkanes, which it binds too weakly or not at all. In rev-vdW-DF2, 7 differences between them of over 0.2 eV (0.61 on average) were 25% off, and 100% had the right sign. So rev-vdW-DF2 missed our pass mark (0.2 eV and 25%, with differences under 50% off and 85% right in sign). Trends between faces are barely tested. No measured case had a halogen, a precursor or a large ligand, or was on Mo or a compound.", "In all 26 whole reactions that were checked against tabulated enthalpies (of metal halides, carbonyls and RuO₄), all four methods put the way from the gaseous precursor to the film too far uphill, by a mean 1.6 to 1.9 eV a molecule (47% to 57% of the mean size). Their spread doesn't show this error, and how it's shared among the steps is unknown.", "That check is of clean faces. Among spectators only two values were checked, water's binding among O on Ru and CO's barrier to burning among O on Rh (with 0.44 of a layer, against the measured 0.5), and the mean absolute error was 0.18 eV (20% of the mean size) in rev-vdW-DF2, 0.33 (37%) in r²SCAN+rVV10, 0.18 (21%) in optB88-vdW and 0.27 (30%) in RPBE. These are too few for a pass.", "A lower arrangement may exist. A fragment that is no step's reactant has seldom had such a start.", "Of 161 random states and tops on covered faces, a search twice as long from another seed found one lower by over 0.1 eV for 29 (18%), by 1.12 eV at most, and only a higher one for 25. It found one for 1 of the 2 that had none.", "In 14 random cases with no spin in the narrower cells, VASP's r²SCAN+rVV10 gave the saddles' heights over their two ends within 0.008 eV of this program's on average (1.0% of their mean size), and 0.04 eV at worst."], "search": "The learned potential PET-MAD relaxed 56 starts, and then 32 changes to the lowest. The starts brought the free molecule down onto the layer or into a hole in it, or took its poses from the clean face, so a lower form may lie behind a barrier. Another learned potential relaxed the lowest again. DFT relaxed 6 of the proposed structures. The given state is from one that was taken from the path of a step.", "reaction": "Ru(cod)(CO)3(g) → Ru(cod)(CO)3*", "its_energy_eV": {"covered": {"rev-vdW-DF2": -2.96, "r²SCAN+rVV10": -3.57, "optB88-vdW": -2.82, "RPBE": -0.12, "range": "3.45 eV, 146% of their mean size (0.75 eV without RPBE)", "signs": "agree"}, "clean": {"rev-vdW-DF2": -4.11, "r²SCAN+rVV10": -4.78, "optB88-vdW": -3.94, "RPBE": -1.34}}, "rise_from_the_clean_face_eV": {"rev-vdW-DF2": 1.15, "r²SCAN+rVV10": 1.22, "optB88-vdW": 1.12, "RPBE": 1.22, "range": "0.10 eV, 8% of their mean size (0.10 eV without RPBE)", "signs": "agree"}, "entrance": "PET-MAD pressed the molecule through the layer onto the slab and lifted it off in several ways, and DFT relaxed only the highest point of the lowest one or two, with the height of its centre held and springs that keep its bonds from stretching far, which can raise it. A point whose layer then moved by over 0.8 Å is passed over, so the easiest way in may be lower. It lay 2.2 Å from the slab, and at -0.76 eV against the free molecule in rev-vdW-DF2. So no clear barrier over the gas was seen, but the potential may hide one further in. In rev-vdW-DF2 it takes 1.4 eV/Å to hold it there, so it's on a steep slope, and the top lies elsewhere. The layer moved by up to 0.4 Å in that relaxation, so a point further in may lie higher.", "in_rev-vdW-DF2": {"bonded": "Ru to 2 Ru; C to 3 Ru; C to 2 Ru (×2); O to 1 Ru", "bonded_on_the_clean_face": "Ru to 2 Ru; C to 3 Ru (×2); C to 2 Ru; O to 1 Ru", "bonds_to_the_slab_Å": {"Ru1–Ru(s)": [2.84, 2.98], "C22–Ru(s)": [2.04, 2.06, 2.06], "C24–Ru(s)": [2.15, 2.4], "O25–Ru(s)": [2.17], "C26–Ru(s)": [2.0, 2.02]}, "own_bonds_Å": {"Ru1–C2": 2.21, "Ru1–C4": 2.23, "C2–C4": 1.41, "C4–C6": 1.52, "C6–C9": 1.54, "Ru1–C12": 2.28, "C9–C12": 1.5, "Ru1–C14": 2.21, "C12–C14": 1.4, "C14–C16": 1.52, "C2–C19": 1.51, "C16–C19": 1.54, "Ru1–O23": 2.17, "C22–O23": 1.25, "Ru1–C24": 1.93, "C24–O25": 1.23, "Ru1–O27": 2.39, "C26–O27": 1.21}, "bader_charge_e": -0.65, "bader_charges_e": {"Ru1": 0.79, "C2": -0.09, "C4": -0.08, "C6": 0.05, "C9": 0.05, "C12": -0.1, "C14": -0.09, "C16": 0.05, "C19": 0.06, "C22": 0.46, "O23": -1.06, "C24": 0.55, "O25": -1.08, "C26": 0.58, "O27": -1.09}, "work_function_eV": {"the_layer_alone": 6.06, "with_it": 5.0}, "wavenumbers_cm-1": "54 56 73 91 95 119 128 168 178 207 225 240 253 261 290 306 314 342 362 366 389 399 406 413 447 459 465 469 480 497 545 558 677 679 779 794 818 831 862 867 881 960 976 982 999 1007 1055 1085 1146 1163 1173 1203 1222 1235 1283 1291 1318 1330 1341 1367 1417 1425 1440 1443 1461 1472 1483 1500 1605 2845 2912 2915 2952 2959 2980 2991 3001 3008 3019 3050 3063", "to_the_nearest_spectators_Å": ["H15–O(l) 2.57", "C22–O(l) 2.73", "C22–O(l) 2.76"], "structure_Å": "Ru1 0.00 0.00 2.52; C2 0.43 0.30 4.67; H3 1.20 1.07 4.66; C4 -0.89 0.71 4.45; H5 -1.04 1.78 4.27; C6 -2.11 -0.06 4.92; H7 -2.90 0.66 5.18; H8 -1.85 -0.59 5.85; C9 -2.65 -1.05 3.88; H10 -3.14 -1.92 4.37; H11 -3.44 -0.56 3.28; C12 -1.60 -1.57 2.95; H13 -2.01 -1.98 2.00; C14 -0.33 -2.04 3.31; H15 0.18 -2.69 2.59; C16 0.09 -2.21 4.76; H17 -0.81 -2.43 5.36; H18 0.72 -3.11 4.83; C19 0.85 -1.00 5.32; H20 0.71 -0.92 6.41; H21 1.92 -1.13 5.14; C22 1.08 2.09 1.28; O23 1.06 1.90 2.51; C24 -1.53 0.88 1.73; O25 -2.64 1.33 2.01; C26 2.39 -0.96 1.46; O27 2.25 -0.78 2.65; Ru(s) 1.06 -1.07 -0.05; Ru(s) -0.31 1.28 0.01; Ru(s) 2.46 1.39 -0.08; Ru(s) 1.06 3.69 -0.02; Ru(s) -2.95 1.34 -0.15; Ru(s) 3.76 -1.02 0.02; O(l) -0.23 -4.79 1.17; O(l) 3.80 2.13 1.23; O(l) -0.29 4.49 1.23"}, "notes_on_the_results": {"doubts": ["Ru(cod)(CO)3* has a ligand that touches its Ru only by another atom than the usual C, which is 2.66 Å away.", "Ru(cod)(CO)3* has a ligand that touches its Ru only by another atom than the usual C, which is 2.79 Å away.", "Ru(cod)(CO)3* on the clean face has a ligand that touches its Ru only by another atom than the usual C, which is 2.65 Å away.", "Ru(cod)(CO)3* on the clean face has a ligand that touches its Ru only by another atom than the usual C, which is 2.76 Å away."]}, "run_times": ["a search for a fragment's layers with the learned potential PET-MAD (137 atoms): 3,325 s on 16 vCPUs (AMD EPYC).", "anneals by molecular dynamics, and relaxations with a learned potential, and not DFT (112 atoms): 113 s on one shared H100.", "relaxations with a learned potential, and not DFT, 2 runs (112 to 139 atoms): 1 to 2 s each on one shared H100.", "rev-vdW-DF2 relaxation of a slab in our DFT code, 10 runs (112 to 139 atoms): 83 to 1,398 s each on 16 vCPUs (AMD EPYC, Intel Xeon).", "rev-vdW-DF2 single point on a slab in our DFT code, with a search for lower electronic states, 4 runs (112 to 139 atoms): 66 to 2,517 s each on 16 vCPUs (AMD EPYC, Intel Xeon).", "a search for a fragment's poses with the learned potential PET-MAD (127 atoms): 1,693 s on 16 vCPUs (Intel Xeon).", "a search for a fragment's poses among spectators with the learned potential PET-MAD (139 atoms): 1,129 s on 16 vCPUs (AMD EPYC).", "r²SCAN+rVV10 single point on a slab in our DFT code, with a search for lower electronic states, 3 runs (112 to 139 atoms): 411 to 1,797 s each on 16 vCPUs (AMD EPYC, Intel Xeon).", "optB88-vdW single point on a slab in our DFT code, with a search for lower electronic states, 3 runs (112 to 139 atoms): 93 to 620 s each on 16 vCPUs (AMD EPYC, Intel Xeon).", "RPBE single point on a slab in our DFT code, with a search for lower electronic states, 3 runs (112 to 139 atoms): 111 to 387 s each on 16 vCPUs (AMD EPYC, Intel Xeon).", "rev-vdW-DF2 force constants of an adsorbate by finite differences in our DFT code, 5 runs (139 atoms): 1,042 to 2,788 s each on 16 vCPUs (AMD EPYC, Intel Xeon).", "rev-vdW-DF2 relaxation with a molecule's height held in our DFT code, with the learned potential PET-MAD choosing the steps, 2 runs (139 atoms): 1,262 to 1,382 s each on 16 vCPUs (AMD EPYC, Intel Xeon).", "a run of our DFT code that needed more memory (139 atoms): 351 s on 16 vCPUs (AMD EPYC).", "rev-vdW-DF2 single point on a slab in our DFT code, with a search for lower electronic states (139 atoms): 888 s on 32 vCPUs (AMD EPYC)."]}